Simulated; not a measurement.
{"material": "amorphous C₅₁H₄₉ at 1.513 g/cm³", "family": "covalent amorphous films", "design": {"base": "C", "second": "H", "second_percent": 49, "third": null, "third_percent": 0, "fourth": null, "fourth_percent": 0, "packing": 67}, "nominal_atomic_percent": {"C": 51.0, "H": 49.0}, "method": "One cell of this glass, which learned potentials quenched from the melt and DFT then relaxed. One cell's values scatter about the glass's. Springs hindered gas molecules from forming while it was hot, and where there is Si they also hinder any O from bonding to C or H. The density is an input. So fast a quench leaves far more dangling bonds than a real film has, and the composition may really crystallise or unmix. VASP then calculated the cells in r²SCAN+rVV10 at one k-point, without spin. A cell counts as relaxed if no force is over 0.15 eV/Å. A learned potential proposes how the ions follow a strain or a field, and directions in which it slides are pinned. That can leave one cell's modulus a fifth too high. The moduli are Voigt's averages, an upper bound. Neighbours are counted within 0.4 Å of the sum of their covalent radii but not across four-membered rings, and their means are over the atoms other than hydrogen. The mean bond length averages each kind of bond's median, and leaves out bonds to hydrogen. The formation energy is from the elements' crystals and molecules, whose runs had their own cutoff and k-meshes, with no correction. The electrons' responses are plain r²SCAN's. The spectrum is of independent electrons on a finer mesh, with the empty bands raised by HSE06's shift. The index is at 633 nm, from ε∞ in a finite field, with that spectrum's dispersion. A defect's absorption can pull a cell's index below √ε∞.", "check_against_measurements": {"summary": "Against measurements on deposited films, at their measured densities, this method's mean error, and its root-mean-square error in a change, were: Young's modulus 15% high and 31% (9 cases, and 4 with no value); index 31% high and 76% (10 cases, and 7 with no value); dielectric constant κ 4% low and 23% (13 cases, and 1 with no value). Over amorphous materials of all sorts, they were 1% high and 2% for 50 bond lengths, and 1% high and 13% for 53 coordination numbers. The index did no better than predicting no change. No formation energy or thermal conductivity was compared.", "properties": {"Young's modulus": {"bar": "missed, with an error in a change of 31%, against a bar of 22% and 143% for predicting no change", "least_change_taken_as_resolved": "37%"}, "dielectric constant κ": {"bar": "missed, with an error in a change of 23%, against a bar of 15% and 40% for predicting no change", "least_change_taken_as_resolved": "27%"}, "mean bond length": {"bar": "missed, with an error in a change of 2.7% among films, against a bar of 2% and 22% for predicting no change", "least_change_taken_as_resolved": "4%"}, "mean coordination number": {"bar": "missed, with an error in a change of 13% (15% among films), against a bar of 10% and 69% for predicting no change", "least_change_taken_as_resolved": "17%"}}, "failed": {"refractive index": "an error in a change of 76%, against a bar of 3.5% and 18% for predicting no change"}}, "atoms_in_the_cell": {"C": 77, "H": 74}, "density_g_per_cm3": 1.513, "youngs_modulus_gpa": 52.294, "mean_coordination": 3.377, "mean_bond_length_angstrom": 1.447, "formation_energy_ev_per_atom": 0.038, "pressure_gpa": 3.901, "bulk_modulus_gpa": 53.079, "shear_modulus_gpa": 19.574, "hse06_gap_between_levels_at_gamma_ev": 1.151, "failures": ["It gave no response to a field. The electrons didn't reach self-consistency."], "structure_from_the_learned_potential": {"cubic_cell_side_angstrom": 10.313, "positions_angstrom": {"C": [[8.394, 0.604, 6.843], [7.576, 8.536, 1.222], [7.099, 0.951, 6.747], [5.04, 3.248, 0.372], [0.311, 9.629, 3.955], [1.489, 2.451, 1.105], [7.558, 7.747, 6.36], [6.919, 1.939, 4.542], [1.49, 9.785, 6.064], [9.995, 4.132, 7.769], [8.458, 10.219, 9.351], [0.144, 7.186, 7.408], [8.551, 4.314, 8.066], [3.45, 0.984, 1.002], [7.719, 2.683, 0.519], [2.384, 9.618, 8.349], [0.719, 1.311, 1.478], [1.322, 0.313, 8.812], [1.434, 9.422, 4.705], [1.722, 4.876, 1.038], [7.436, 4.076, 7.085], [9.414, 10.133, 4.535], [7.121, 7.704, 2.285], [4.341, 7.482, 8.286], [5.395, 5.596, 0.553], [6.32, 1.445, 5.644], [3.914, 1.449, 4.855], [3.681, 3.432, 0.655], [0.494, 9.321, 2.491], [10.03, 3.767, 5.279], [9.478, 5.067, 4.684], [2.546, 9.571, 6.887], [1.837, 3.993, 6.678], [6.942, 9.863, 1.011], [0.373, 3.91, 6.636], [9.388, 0.177, 5.873], [2.144, 8.158, 8.938], [8.633, 4.819, 0.834], [6.375, 8.112, 3.333], [1.339, 0.077, 1.835], [2.605, 3.911, 7.965], [1.104, 6.153, 1.498], [4.748, 0.792, 0.622], [6.35, 2.775, 3.458], [4.164, 6.057, 5.64], [8.987, 8.948, 9.601], [5.753, 7.134, 7.969], [0.29, 0.027, 6.618], [9.087, 2.537, 0.934], [3.901, 4.755, 5.569], [5.518, 6.644, 5.424], [7.354, 4.029, 0.591], [6.945, 1.691, 10.312], [7.482, 0.368, 10.199], [5.978, 4.316, 0.484], [6.064, 7.589, 6.519], [4.302, 0.207, 4.095], [0.86, 3.747, 1.018], [9.67, 1.369, 1.37], [9.74, 3.758, 0.947], [2.643, 10.228, 1.535], [3.688, 7.24, 0.453], [0.165, 0.366, 7.914], [5.383, 7.233, 3.988], [2.531, 4.227, 5.538], [1.921, 4.034, 4.188], [0.691, 3.157, 4.287], [3.109, 4.74, 0.803], [9.068, 0.728, 8.218], [5.473, 1.899, 10.219], [5.422, 9.798, 0.788], [3.501, 7.595, 9.317], [1.503, 7.065, 8.056], [8.552, 8.147, 0.33], [4.876, 1.612, 6.009], [4.052, 5.816, 0.65], [2.859, 2.299, 0.898]], "H": [[9.862, 9.185, 1.978], [1.687, 5.01, 3.756], [2.658, 3.606, 3.504], [3.484, 9.261, 6.457], [10.262, 5.797, 4.484], [8.441, 5.325, 8.477], [9.189, 3.083, 5.393], [4.555, 9.71, 4.777], [0.095, 6.463, 6.601], [3.331, 6.756, 5.67], [8.823, 5.535, 0.035], [0.27, 4.285, 8.669], [1.979, 3.768, 8.835], [3.097, 9.267, 1.699], [1.775, 6.637, 2.206], [3.933, 2.296, 4.178], [3.286, 3.057, 7.924], [6.335, 9.167, 3.567], [5.211, 6.366, 3.344], [4.744, 2.555, 6.543], [6.007, 2.188, 2.599], [4.513, 7.794, 0.873], [9.003, 1.778, 8.529], [5.176, 0.395, 3.481], [9.066, 7.217, 0.501], [5.945, 6.061, 8.066], [2.901, 1.386, 5.244], [1.781, 1.308, 8.86], [5.27, 9.186, 10.206], [7.061, 0.146, 1.933], [1.022, 0.082, 9.827], [7.989, 1.793, 4.471], [0.197, 3.048, 3.327], [2.283, 8.931, 4.251], [8.752, 5.552, 5.321], [2.804, 7.537, 0.988], [5.176, 1.817, 9.15], [8.985, 4.834, 3.739], [6.591, 1.048, 7.703], [7.126, 3.435, 3.073], [7.261, 6.636, 2.17], [0.983, 2.157, 4.614], [0.181, 5.953, 2.033], [5.603, 8.578, 6.396], [3.225, 4.79, 8.141], [1.546, 8.304, 9.842], [6.224, 5.816, 5.34], [6.037, 6.461, 0.466], [5.506, 3.387, 3.767], [10.251, 8.157, 6.979], [1.501, 6.17, 8.683], [6.459, 7.631, 8.645], [8.344, 3.681, 8.925], [3.327, 9.927, 8.807], [7.845, 8.039, 5.351], [9.063, 0.51, 1.589], [8.053, 6.811, 6.598], [3.513, 10.198, 3.438], [4.744, 4.084, 5.441], [4.982, 9.284, 1.635], [9.794, 8.607, 8.983], [6.491, 4.025, 7.634], [9.647, 6.943, 8.089], [4.44, 7.795, 3.971], [2.213, 6.831, 7.271], [0.877, 6.868, 0.706], [4.635, 0.84, 6.747], [8.582, 5.41, 1.754], [7.937, 8.495, 7.048], [1.028, 8.379, 2.418], [8.53, 10.184, 3.914], [7.56, 3.148, 6.554], [3.859, 7.79, 7.376], [7.341, 4.864, 6.349]]}}, "structure_relaxed_by_dft": {"cubic_cell_side_angstrom": 10.313, "positions_angstrom": {"C": [[8.307, 0.555, 6.935], [7.45, 8.413, 1.265], [7.022, 0.934, 6.743], [4.934, 3.189, 0.435], [0.299, 9.702, 4.085], [1.379, 2.417, 1.173], [7.682, 7.612, 6.389], [7.081, 2.003, 4.523], [1.525, 10.098, 6.147], [10.151, 4.189, 7.803], [8.397, 10.165, 9.465], [0.252, 7.307, 7.167], [8.724, 4.459, 8.137], [3.341, 0.94, 1.139], [7.653, 2.652, 0.382], [2.382, 9.792, 8.42], [0.596, 1.281, 1.556], [1.236, 0.347, 8.95], [1.472, 9.725, 4.778], [1.603, 4.848, 1.002], [7.561, 3.987, 7.296], [9.368, 10.114, 4.669], [6.953, 7.528, 2.291], [4.426, 7.629, 8.234], [5.272, 5.548, 0.457], [6.395, 1.558, 5.599], [4.078, 1.482, 4.596], [3.573, 3.384, 0.707], [0.41, 9.3, 2.635], [9.972, 3.726, 5.344], [9.444, 5.024, 4.72], [2.604, 9.951, 6.956], [1.897, 3.966, 6.557], [6.793, 9.755, 1.092], [0.438, 3.907, 6.63], [9.345, 0.203, 5.983], [2.173, 8.24, 8.73], [8.514, 4.779, 0.856], [6.328, 7.893, 3.424], [1.216, 0.046, 1.939], [2.702, 3.861, 7.821], [0.972, 6.146, 1.406], [4.626, 0.719, 0.732], [6.548, 2.932, 3.495], [4.461, 5.622, 5.95], [8.897, 8.895, 9.662], [5.837, 7.194, 8.011], [0.26, 0.154, 6.728], [8.988, 2.5, 0.884], [3.755, 4.835, 5.118], [5.679, 6.395, 5.523], [7.255, 3.984, 0.495], [6.849, 1.596, 0.044], [7.374, 0.298, 0.003], [5.86, 4.264, 0.439], [6.189, 7.459, 6.529], [4.578, 0.154, 4.076], [0.75, 3.713, 1.041], [9.556, 1.334, 1.386], [9.632, 3.729, 0.954], [2.529, 10.198, 1.676], [3.552, 7.203, 0.32], [0.081, 0.399, 8.039], [5.385, 6.979, 4.121], [2.475, 4.205, 5.344], [1.749, 3.883, 4.069], [0.535, 3.02, 4.327], [2.991, 4.703, 0.775], [8.96, 0.692, 8.338], [5.36, 1.812, 0.042], [5.277, 9.7, 0.851], [3.492, 7.648, 9.193], [1.695, 7.319, 7.584], [8.443, 8.067, 0.399], [4.944, 1.913, 5.778], [3.922, 5.775, 0.55], [2.752, 2.256, 0.99]], "H": [[9.743, 9.138, 2.187], [1.472, 4.802, 3.543], [2.456, 3.38, 3.403], [3.553, 9.657, 6.525], [10.248, 5.723, 4.472], [8.618, 5.535, 8.355], [9.11, 3.095, 5.572], [4.802, 9.782, 4.899], [0.13, 6.588, 6.36], [4.104, 5.764, 6.962], [8.704, 5.548, 0.111], [0.487, 4.35, 8.663], [2.298, 3.057, 8.443], [2.973, 9.227, 1.848], [1.625, 6.651, 2.12], [4.109, 2.217, 3.788], [3.746, 3.631, 7.601], [6.359, 8.928, 3.745], [5.198, 6.143, 3.442], [4.857, 2.99, 5.946], [6.028, 2.407, 2.677], [4.329, 7.752, 0.832], [8.857, 1.75, 8.628], [5.503, 0.305, 3.521], [8.964, 7.14, 0.559], [6.003, 6.139, 8.263], [3.038, 1.424, 4.92], [1.594, 1.374, 9.115], [5.141, 9.145, 10.227], [6.935, 10.305, 2.04], [0.941, 10.288, 9.929], [8.122, 1.728, 4.406], [10.276, 2.842, 3.414], [2.375, 9.371, 4.301], [8.758, 5.553, 5.373], [2.623, 7.489, 0.785], [5.091, 1.752, 9.269], [8.912, 4.786, 3.794], [6.427, 1.018, 7.656], [7.366, 3.482, 3.028], [6.965, 6.464, 2.076], [0.855, 2.047, 4.713], [0.037, 5.962, 1.932], [5.722, 8.423, 6.273], [2.702, 4.756, 8.45], [1.449, 8.196, 9.554], [6.505, 5.685, 5.381], [5.917, 6.406, 0.305], [5.834, 3.648, 3.91], [10.192, 8.262, 6.82], [1.931, 6.304, 7.907], [6.54, 7.762, 8.638], [8.577, 3.984, 9.099], [3.277, 10.079, 8.98], [8.002, 7.777, 5.357], [8.951, 0.474, 1.61], [8.168, 6.71, 6.756], [3.874, 9.982, 3.413], [4.098, 4.73, 4.087], [4.82, 9.148, 1.665], [9.666, 8.53, 9.001], [6.621, 4.197, 7.821], [9.928, 6.965, 7.984], [4.428, 7.52, 4.208], [2.321, 7.487, 6.704], [0.768, 6.839, 0.583], [4.561, 1.423, 6.682], [8.416, 5.289, 1.822], [8.034, 8.447, 6.992], [0.947, 8.355, 2.573], [8.469, 10.059, 4.064], [7.619, 2.916, 7.165], [4.048, 8.052, 7.311], [7.493, 4.43, 6.307]]}}, "run_times": ["melt and quenches on learned NEPs in LAMMPS, and an anneal on PET-MAD-S 1.6, 6 runs (151 atoms): 6,826 to 8,572 s each on 4 vCPUs (AMD EPYC, Intel Xeon).", "r²SCAN+rVV10 relaxation in VASP, 6 runs (151 atoms): 453 to 2,760 s each on 16 vCPUs (AMD EPYC, Intel Xeon).", "r²SCAN response to a field in VASP, with no result, 3 runs: 342 to 4,105 s each on 16 vCPUs (AMD EPYC).", "r²SCAN+rVV10 elastic constants in VASP, 6 runs (151 atoms): 935 to 4,622 s each on 16 vCPUs (AMD EPYC).", "HSE06 levels in VASP, 4 runs (151 atoms): 79 to 460 s each on 16 vCPUs (AMD EPYC, Intel Xeon).", "r²SCAN optical spectrum in VASP, 4 runs (151 atoms): 402 to 820 s each on 16 vCPUs (AMD EPYC, Intel Xeon).", "r²SCAN response to a field in VASP (151 atoms): 1,336 s on 16 vCPUs (AMD EPYC).", "r²SCAN response to a field in VASP (again, by damped steps, as the Born charges had missed their sum rule) (151 atoms): 2,852 s on 16 vCPUs (Intel Xeon).", "r²SCAN+rVV10 force constants in VASP (151 atoms): 908 s on 16 vCPUs (AMD EPYC)."]}